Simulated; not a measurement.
{"formula": "Sr3FeRhO7", "space_group": "I4mm", "property": "magnetic ground state among collinear orders", "method": {"name": "r²SCAN+U (U = 2.5 eV on Fe)", "program": "dft", "known_error": "On oxides and halides with a U in our tests, it told rightly whether a magnet has a net moment or is an antiferromagnet in 158 of 184, missed measured ordered moments by 0.3 μB on average, and gave an order to 10 of 11 that really have none. Its competing phases and elements may have used any of our builds. Put on one zero, their energies agreed within 0.13 meV per atom in nine of ten, but about one magnetic run in fifty ended in another state."}, "notes": ["The moments are spins alone, and a site's is that within a sphere whose radius is about 0.4 of its atom's shortest bond. That holds only a third to three quarters of a 4d or 5d ion's spin.", "A label such as O1 counts that element's sites, in the structure's order."], "caution": "Some of these results are doubtful; see the notes after them.", "values": {"magnetic_order": "antiferromagnetic", "kind_of_order_is_decided_in_this_method": false, "net_moment_μB_per_formula_unit": 0.0, "site_moments_μB": {"Fe": [3.63, -3.63], "Rh": [0.76, -0.76], "O1": [0.11, -0.11], "O2": [0.09, -0.09], "O3": [0.03, -0.03], "O4": [0.08, -0.08], "O5": [0.21, -0.21]}, "list_of_orders": [{"order": "the ground state's order (spins opposed in none of the Fe–Fe pairs at 3.86 Å, none of the Rh–Rh pairs at 3.86 Å, none of the Fe–Rh pairs at 4.05 Å, none at 6.80 Å and all at 6.84 Å)", "energy_meV_per_magnetic_atom": -3.2}, {"order": "parallel spins", "energy_meV_per_magnetic_atom": 0}, {"order": "Fe opposed to Rh (spins opposed in none of the Fe–Fe pairs at 3.86 Å, none of the Rh–Rh pairs at 3.86 Å, all of the Fe–Rh pairs at 4.05 Å, all at 6.80 Å and all at 6.84 Å)", "energy_meV_per_magnetic_atom": 10.4}]}, "structure": {"cell": {"a": 3.863, "c": 20.643}, "sites": [["Sr", "2a", 0, 0, 0], ["Sr", "2a", 0, 0, 0.1782], ["Sr", "2a", 0, 0, 0.3703], ["Fe", "2a", 0, 0, 0.5841], ["Rh", "2a", 0, 0, 0.7803], ["O", "2a", 0, 0, 0.4884], ["O", "2a", 0, 0, 0.6839], ["O", "2a", 0, 0, 0.8792], ["O", "4b", 0, 0.5, 0.0871], ["O", "4b", 0, 0.5, 0.2811]], "relaxed_in": "r²SCAN+U (U = 2.5 eV on Fe)", "starting_structure": "a calculated one, made by putting other elements into a structure from the Materials Project or the Crystallography Open Database and relaxing it with the learned potential PET-OMat"}, "ground_state": {"method": "r²SCAN+U", "program": "dft", "energy_above_hull_meV_per_atom": 21}, "notes_on_the_results": {"notes": ["By their coarse meshes of k-points, the list's energies can be several meV off.", "In r²SCAN the crystal comes out ferromagnetic instead.", "The magnetic order is undecided, since the lowest states are too close to rank with confidence. One of them has a net moment of 5.8 μB per formula unit, and the values are for another. Spins are parallel out to 6.80 Å, and opposed in all of the Fe–Rh pairs at 6.84 Å and in none of the Fe–Fe pairs at 7.73 Å. The spins form (001) layers 4.0 to 6.3 Å apart, two up and two down. The pairs that O bridges at over 140° are Fe–O–Fe at 3.86 Å (176°), all parallel; Rh–O–Rh at 3.86 Å (179°), all parallel; and Fe–O–Rh at 4.05 Å (180°), all parallel.", "This is the lowest state found from 16 collinear starts. The list's distances and energies, per Fe or Rh atom, are from rougher runs with fewer k-points, on the structure relaxed from parallel spins. With the full k-points, and relaxed only where that promised a gain, this state lies 2.9 meV per Fe or Rh atom below parallel spins. Relaxing this order promised next to no gain, so its structure is the one to which the parallel start relaxed. The list leaves out further states, from +13.8 up.", "The electrons with a U may settle in several states, and this is the lowest that a search found in this cell.", "The crystal comes out as a metal with its U, which suits insulators: a U favours moments, and an order of charges or orbitals that would open a gap can be missed.", "The ground state leaves out spin–orbit coupling, which is strong on Rh, and can change or remove the moments, and with them the order and any gap."]}}